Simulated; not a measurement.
{"film": "amorphous In–Ga–Zn oxide (In:Ga:Zn = 1:2:1)", "defect": "one added H", "method": "Plane-wave PAW DFT in VASP 6.6.1, with the potentials In_d, Ga_d_GW, Zn, O and H, at 450 eV, in a periodic amorphous cell of about 72 metal atoms, made self-consistent at the one k-point (¼, ¼, ¼). Each run begins with a rough one in PBEsol, which in a charged cell gives a BRMIX warning, as it starts from neutral atoms. Every run is a single point at a structure that r²SCAN relaxed in our DFT code, in a cell that a learned potential had quenched. A defect's structure is a minimum from a search about one site. It needn't be the lowest there, nor its charge the stable one. The cell has one defect for about 100 O, and a uniform background cancels any charge. Its O are matched to the perfect film's by the least movement, which also names any vacant site, and a distance from the defect is from the nearest of that site and its H. r²SCAN and LAK are meta-GGAs, and HSE06 is a screened hybrid. A shift is a core electron's binding energy, as XPS sees it, less its element's mean in the perfect cell. An initial-state shift has no hole, and is that of the depth of r²SCAN's 1s level, for the metals too. A shift with the hole comes from the cost in total energy of taking an electron from one atom's O 1s, In 3d, Ga 2p or Zn 2p shell and out of the cell, while the valence electrons relax, without spin, and the atoms and the other core electrons are held. That cost less the 1s level's depth is set against its mean over eight O, or two atoms of that metal, drawn at random from the perfect cell, and the difference is added to the initial-state shift. A defect's cell is aligned with the perfect one on the levels of the half of the atoms that lie furthest from the defect. The atoms described are any hydroxyl's O, the nearest metal to any H on metal and, where electrons are trapped, the nearby metal or pair of metals whose spheres gain most s electrons in r²SCAN. Beside an H, those must also match the metals that hold the electrons in our DFT code. If that leaves no O or no metal, the most changed one is added, which is that within 4 Å whose 1s level the defect moves most, up or down. In, Ga and Zn count as bonded to O within 2.65, 2.35 and 2.5 Å, and to H within 2.45, 2.2 and 2.25, and H to O within 1.3.", "film's_making": "The film is modelled by 8 cubic, periodic and stoichiometric cells of 171 atoms, with no surface and no hydrogen of their own. A learned potential cooled each from a melt, at 10 K/ps from 1,900 to 700 K, at no pressure. r²SCAN relaxed the cells to zero pressure, though a cube keeps a shear stress of about 1 GPa, and aged them: it put a vacancy (neutral, and +2) or a proton at each O, or a hydride beside each metal atom, relaxed, undid that and relaxed again, and kept any form that was over 0.04 eV lower with no O–O or metal–metal bond. A wider search can still find lower ones. A sputtered or ALD film isn't made so, and its structure may differ.", "known_errors": "An initial-state shift can have the wrong sign beside a defect: in our first 450 or so defects, r²SCAN's hole added 0.4 to 1.0 eV at a hydroxyl, and took 0.3 to 1.0 eV from a metal with trapped electrons, 0.2 ± 0.1 from a hydride's metal and 0.1 ± 0.2 from an O beside a vacancy. Beside a charged defect that was alone, with no free carriers, the shifts would be roughly 0.2 eV higher for each positive charge and lower for each negative one, which can be 100% of them, and that isn't added. The few drawn atoms leave the zero of the shifts with a hole unsure by about 0.04 eV, or 8% of a shift of 0.5 eV. In five defects' cells, a cutoff of 600 eV or four k-points moved r²SCAN's shifts by at most 0.01 eV, or 2% of their mean size. Between gases, such shifts were within about 5% of those of PySCF with all electrons, though each metal had only two or three gases. No larger cell was tried, and no second code has repeated a film.", "lab_check": "Against hydroxyls' measured O 1s shifts in eight crystalline hydroxides and oxyhydroxides, r²SCAN's were 14% (0.16 eV) off on average, mostly too small, which passes our bar of 25%. LAK's and HSE06's were 12% off. In amorphous InGaZnO₄, ZnGa₂O₄ and ZnAl₂O₄, seven separations of O 1s from a metal's line, less the same in that metal's own oxide, were 92% (0.23 eV) off in r²SCAN, which misses that bar, though the sources themselves scatter by 0.1 to 0.3 eV. The shifts of metal–metal bonds in GaSe and InSe had the right sign and were 33% too small, but are too few for a test. No shift at a vacancy or a hydride was checked.", "series": "XPS shifts: added H atoms in amorphous In–Ga–Zn oxide (In:Ga:Zn = 1:2:1)", "cell": {"name": "cell 6, site 119", "atoms_with_no_defect": "In18 Ga36 Zn18 O99", "side_Å": 13.02, "film's_density_g/cm³": 5.66}, "charge": "−1", "hydrogen_is": "H on metal", "atoms_within_4_Å_of_the_defect_or_described_below,_by_their_numbers_in_this_cell,_xyz_in_Å": "H 171: 0.00 0.00 0.00; Ga 39: 0.37 -0.47 -1.52; Ga 53: -0.48 0.64 1.58; O 170: 0.51 -0.80 2.25; O 95: -2.18 0.88 0.92; O 83: 0.64 1.34 -2.12; O 119: 0.57 2.20 1.24; O 165: 0.61 -2.37 -0.90; O 130: 2.56 0.38 -0.63; O 155: -1.33 -1.03 -2.15; Ga 25: 2.17 1.74 0.57; In 2: 0.47 -2.63 1.28; O 97: -1.58 -2.55 0.64; Ga 21: -1.46 -2.62 -1.20; O 134: 1.75 -0.92 -2.87; In 14: -1.09 2.23 -2.60; O 135: -0.73 1.45 3.40; Zn 55: 2.16 -0.20 3.10; Zn 64: -2.73 2.66 0.37; Zn 68: -3.55 -0.21 1.64; O 104: 3.28 0.98 1.90; In 17: 2.76 1.08 -2.62; O 146: -2.96 1.46 -2.26", "about_this_form": ["This form came from a search for H on metal, which usually isn't the lowest at this charge: in r²SCAN a hydroxyl beside a metal–metal bond is often lower."], "atoms": [{"line": "O 1s of atom 155", "is": "the most changed O within 4 Å", "neighbours_(and_how_many_O_each_metal_has)": "Ga at 1.86 Å (5 O), Ga at 1.90 Å (4 O), Zn at 2.03 Å (5 O)", "from_the_defect_Å": 2.73, "in_the_perfect_film": "Ga at 1.85 Å (4 O), Ga at 1.86 Å (4 O), Zn at 2.07 Å (5 O)", "moved_from_there_Å": 0.08, "initial-state_shift_in_r²SCAN_eV": -0.57, "of_which_the_change_from_the_perfect_film_eV": -0.4, "shift_with_the_hole_eV": {"r²SCAN": -0.57, "LAK": -0.56, "HSE06": -0.6}}, {"line": "Ga 2p of atom 39", "is": "the nearest metal to an H on metal", "neighbours": "O at 1.90, 1.92, 1.99 and 2.01 Å; H at 1.63 Å; nearest metal Ga at 2.84 Å", "from_the_defect_Å": 1.63, "in_the_perfect_film": "O at 1.84, 1.85, 1.88 and 1.91 Å; nearest metal Zn at 2.88 Å", "moved_from_there_Å": 0.29, "initial-state_shift_in_r²SCAN_eV": -0.36, "of_which_the_change_from_the_perfect_film_eV": -0.41, "shift_with_the_hole_eV": {"r²SCAN": -0.64, "LAK": -0.6, "HSE06": -0.68}}], "other_atoms_within_4_Å": {"columns": "the atom (and its neighbours), its distance from the defect in Å, its initial-state shift in r²SCAN, and the change in that from the perfect film, in eV", "rows": ["Ga 53 (4 O and 1 H, was 4 O) 1.77 -0.17 -0.10", "O 170 (InGaZn) 2.44 -0.20 -0.29", "O 95 (GaZn2) 2.53 -0.44 -0.20", "O 83 (In2Ga) 2.58 -0.61 -0.39", "O 119 (InGa2) 2.59 -0.01 -0.05", "O 165 (InGa2Zn, was InGaZn) 2.60 -0.29 -0.27", "O 130 (In2Ga) 2.66 0.15 -0.04", "Ga 25 (4 O) 2.84 -0.04 0.05", "In 2 (6 O, was 5 O) 2.96 0.06 -0.17", "O 97 (InGa2) 3.07 -0.46 -0.19", "Ga 21 (5 O, was 4 O) 3.24 -0.07 -0.23", "O 134 (InGa2Zn) 3.49 -0.04 -0.14", "In 14 (4 O) 3.60 -0.32 -0.03", "O 135 (In2Ga2) 3.77 0.11 -0.24", "Zn 55 (4 O) 3.78 0.03 0.01", "Zn 64 (5 O) 3.83 -0.13 0.01", "Zn 68 (4 O) 3.91 -0.65 0.03", "O 104 (InGaZn2) 3.92 0.10 0.01", "In 17 (6 O) 3.96 0.19 -0.16", "O 146 (InGaZn) 4.00 -0.17 0.04"]}, "initial-state_shifts_in_r²SCAN_of_the_cell's_99_O": {"mean_change_from_the_perfect_film_of_the_12_within_4_Å_eV": -0.18, "greatest_eV": {"here": 1.11, "at_the_same_sites_in_the_perfect_film": 1.08}, "number_over_+0.8_eV": {"here": 3, "at_the_same_sites_in_the_perfect_film": 3}}, "rough_addition_to_the_shifts_beside_the_defect_if_it_were_alone,_with_no_background_or_free_carriers,_as_a_point_charge_in_the_film's_calculated_static_permittivity_eV": -0.21, "mean_seconds_for_one_hole_on_16_vCPUs,_with_the_last_two_starting_from_r²SCAN's_orbitals": {"the start in PBEsol": 334, "r²SCAN": 560, "LAK": 552, "HSE06": 3167}, "run_times": ["r²SCAN ground state, with core levels and field gradients, in VASP, 2 runs (171 to 172 atoms): 815 to 1,251 s each on 16 vCPUs (AMD EPYC).", "single points with a core hole in r²SCAN, then LAK, then HSE06, in VASP, 2 runs (172 atoms): 3,684 to 5,543 s each on 16 vCPUs (AMD EPYC, Intel Xeon).", "LAK ground state, with core levels and field gradients, in VASP (172 atoms): 932 s on 16 vCPUs (Intel Xeon).", "HSE06 ground state, with core levels and field gradients, in VASP (172 atoms): 3,439 s on 16 vCPUs (AMD EPYC)."]}